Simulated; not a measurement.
{"formula": "Bi2NbO5F", "space_group": "Pca2_1", "property": "Bader charges", "method": {"name": "r²SCAN, with Bader's analysis of the density", "program": "our DFT code", "known_error": "In our tests on over 100 crystals, our DFT code's and VASP's mean charges of an element differed by 0.01 e in the median, and by about 0.3 e at most, in perchlorates, where our DFT code's match a calculation with all the electrons."}, "notes": ["Sites are numbered by element in the order of the structure's list, and are given only where an element's atoms differ by 0.05 e or more.", "A Bader charge is not an oxidation state: in a salt it's usually smaller, and in an alloy it also counts how the atoms share the space.", "Our own script averages the atoms' charges, and gives any maximum of the density on a bond between two like atoms of a non-metal or metalloid to those atoms.", "The values leave out spin–orbit coupling.", "The remaining notes are on the crystal's structure and ground state.", "With spin–orbit coupling a gap in r²SCAN is usually too narrow, so it needn't be nearer the real one than the gap without."], "caution": "The crystal's structure or ground state is in some doubt; see the notes after the results.", "values": {"mean_charges_e": {"Bi": 2.03, "Nb": 2.88, "O": -1.22, "F": -0.82}, "charges_of_unlike_sites_e": {"Bi1": 2.06, "Bi2": 1.99}, "mean_basin_volumes_Å3": {"Bi": 18.1, "Nb": 9.1, "O": 13.1, "F": 11.8}}, "structure": {"cell": {"a": 5.422, "b": 16.678, "c": 5.421}, "sites": [["Bi", "4a", 0.0035, 0.0757, 0], ["Bi", "4a", 0.0241, 0.5769, 0.463], ["Nb", "4a", 0.0099, 0.7495, 0.0049], ["O", "4a", 0.0726, 0.6399, 0.0295], ["O", "4a", 0.2129, 0.7818, 0.3066], ["O", "4a", 0.219, 0.2495, 0.2388], ["O", "4a", 0.2397, 0.5005, 0.733], ["O", "4a", 0.2486, 0.9963, 0.7582], ["F", "4a", 0.0476, 0.1205, 0.5166]], "relaxed_in": "r²SCAN", "starting_structure": "a calculated one from the Alexandria database"}, "ground_state": {"method": "r²SCAN", "program": "our DFT code", "energy_above_hull_meV_per_atom": 0, "magnetic_order": "none"}, "notes_on_the_results": {"notes": ["The remaining notes are on the crystal's structure and ground state.", "The ground state's band edges weren't searched for again with spin–orbit coupling, so its gap with that may be too wide.", "Without spin–orbit coupling, a wide gap in r²SCAN of an oxide of Bi is typically within about 10% of the measured edge of absorption."]}, "run_times": {"this_property": ["Our DFT code, r²SCAN single point with Bader charges (36 atoms, 100 k-points): 37 s on 16 vCPUs (AMD EPYC)."]}}